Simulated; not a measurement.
{"formula": "As2O3", "space_group": "C2", "property": "one free layer's structure and bands, and the energy to peel it off the crystal", "method": {"name": "r²SCAN+rVV10, with HSE06 for the gap that is marked so", "program": "dft", "known_error": "In our tests its exfoliation energies lay within the wide scatter of measurements for three crystals and 35% under the one measurement for a fourth, the gaps of 11 monolayers were on average a fifth narrower than tunnelling spectra give on a substrate (which itself narrows them), and the ionisation energies of three dichalcogenides were within 0.15 eV of the usual values on a substrate, so that with the narrow gaps their affinities came out 0.4 to 0.6 eV too large, while wide-gap BN's ionisation energy was 1.5 eV too small. Those tests were all without HSE06."}, "notes": ["Here k is in the reciprocal vectors of the layer's cell.", "The layer's values leave out spin–orbit coupling.", "The shortest contact between the crystal's layers is O–O.", "The layer was relaxed with about 14 Å of vacuum between its images, keeping its symmetry, and wasn't tested for distortions or unstable vibrations. Its cell is converged to about 0.3% by its stress, with any steps made between relaxations in fixed cells.", "The space group and the ground state are the bulk crystal's, as are the sizes of the errors in the later notes, though their warnings about the method hold for the layer too.", "The remaining notes are on the crystal's structure and ground state.", "The gap in r²SCAN+rVV10 is typically 20 to 30% too narrow, by our tests."], "caution": "Some of these results are doubtful; see the notes after them.", "structure": {"free_layer": {"layer_group_in_its_standard_setting": "c211", "cell": {"a": 4.469, "b": 4.793, "gamma": 117.78}, "columns": ["element", "x", "y", "height_Å"], "atoms": [["As", 0.0022, 0.3151, -0.813], ["As", 0.6871, 0.6849, 0.813], ["O", 0.8346, 0.5845, -0.707], ["O", 0.6482, 0.0, 0.0], ["O", 0.2501, 0.4155, 0.707]], "relaxed_in": "r²SCAN+rVV10"}, "bulk_crystal": {"cell": {"a": 8.395, "b": 4.464, "c": 5.219, "beta": 122.47}, "sites": [["As", "4c", 0.2198, 0, 0.1869], ["O", "2a", 0, 0.8006, 0], ["O", "4c", 0.1514, 0.2025, 0.8419]], "relaxed_in": "r²SCAN+rVV10", "starting_structure": "a calculated one from the Alexandria database"}}, "values": {"exfoliation_energy_meV_per_Å2": 14.2, "exfoliation_energy_meV_per_atom": 53, "layer_band_gap_eV": 4.5, "layer_gap_is_direct": false, "layer_least_direct_gap_eV": 4.87, "layer_valence_top_at": "Γ", "layer_conduction_bottom_at": "k = (0, 0.5)", "layer_band_gap_hse06_eV": 5.36, "layer_ionisation_energy_eV": 6.28, "layer_electron_affinity_eV": 1.79, "layer_magnetic_order": "none", "layer_thickness_between_outermost_nuclei_Å": 1.63, "layer_strain_when_freed_percent": {"least": 0.1, "greatest": 1.0}, "layer_spacing_in_the_crystal_Å": 4.4, "shortest_contact_between_layers_Å": 3.07}, "ground_state": {"method": "r²SCAN+rVV10", "program": "dft", "energy_above_hull_meV_per_atom": 15, "magnetic_order": "none"}, "notes_on_the_results": {"notes": ["Where the edges lie is less sure than the gap, since other valleys may come close.", "In HSE06, by the DFT code, at the same positions and without spin–orbit coupling, the layer's gap is 5.36 eV, indirect by 0.21 eV. The crystal's gap in HSE06 is 4.52 eV.", "The remaining notes are on the crystal's structure and ground state.", "The crystal's relaxation began in space group P1 with 5 atoms in the primitive cell, and ended within 0.03 Å of the higher symmetry of space group C2.", "The crystal lies 15 meV per atom above another structure of this formula, a measured one (COD 9009693) in space group P2_1/c."]}, "run_times": {"this_property": ["r²SCAN+rVV10 single point, 5 runs (5 atoms): from 5 s (25 k-points, cell with vacuum) to 9 s (150 k-points) on 4 vCPUs (AMD EPYC), summing to 36 s.", "r²SCAN+rVV10 relaxation in a fixed cell, 4 runs (5 atoms, 25 k-points, cell with vacuum, 5 steps): 10 to 13 s each on 4 vCPUs (AMD EPYC), summing to 45 s.", "r²SCAN+rVV10 single point with band energies, 2 runs (5 atoms, 25 k-points, cell with vacuum): 8 s (bands at 10 k-points) and 15 s (bands at 61 k-points) on 4 vCPUs (AMD EPYC).", "HSE06 single point (5 atoms, 30 k-points, cell with vacuum): 10 s on 16 vCPUs (AMD EPYC).", "HSE06 single point with band energies (5 atoms, 75 k-points, bands at 2 k-points): 6 s on 16 vCPUs (AMD EPYC).", "Together these used 11 vCPU-minutes."]}}